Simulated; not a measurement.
{"formula": "Mg2FeV3O11", "space_group": "P-1", "property": "relaxed structure and formation energy", "method": {"name": "r²SCAN+U (U = 2.5 eV on Fe and 1 eV on V)", "program": "dft", "known_error": "On oxides and halides with a U in our tests, it missed measured formation enthalpies by 0.03 eV per atom and volumes by 1% on average. Its competing phases and elements may have used any of our builds. Put on one zero, their energies agreed within 0.13 meV per atom in nine of ten, but about one magnetic run in fifty ended in another state."}, "notes": ["A learned potential took the relaxation's first steps, and DFT finished it. No distortion of lower symmetry was looked for, except any that an order of spins or orbitals brings, so the crystal may be unstable against one.", "The hull is built from a list of measured and predicted phases of these elements, in the same method. Most of those were relaxed by a learned potential and then loosely by DFT, which in a few left the potential's cell as it was.", "The energies of the metals with a U, and of O₂, F₂ and Cl₂, each have a shift that is fitted to measured formation enthalpies.", "A label such as Mg1 counts that element's sites, in the structure's order.", "The formation energy is relative to hcp Mg, Fe's fitted energy, V's fitted energy and O₂'s fitted energy.", "Our list of phases has no other structure of this formula, so none was compared.", "Its gap is called direct or indirect in the zone of the magnetic cell, which is twice as large as the crystal's primitive cell and folds its bands.", "In our tests on oxides, the gap in r²SCAN with a U missed measured ones by 0.5 eV on average, and was about as often too wide as too narrow.", "r²SCAN+U can choose the wrong magnetic order, or give one to a crystal that really has none."], "values": {"formation_energy_eV_per_atom": -2.469, "energy_above_hull_meV_per_atom": 4, "band_gap_eV": 2.44, "gap_is_direct": false, "least_direct_gap_eV": 2.46, "density_g_per_cm3": 3.49, "volume_Å3_per_atom": 12.11, "magnetic_order": "antiferromagnetic", "kind_of_order_is_decided_in_this_method": true, "net_moment_μB_per_formula_unit": 0.0, "dimensions_of_bonding": 3, "is_polar": false, "nearest_neighbours_Å": {"V–O": 1.62, "Mg–O": 1.93, "Fe–O": 1.97}, "neighbours": {"Mg1": "5 O at 1.98 to 2.12 Å [MgO₅ trigonal bipyramid]", "Mg2": "6 O at 1.93 to 2.17 Å [MgO₆ octahedron, uneven bonds, angles 76 to 106°]", "Fe": "6 O at 1.97 to 2.17 Å [FeO₆ octahedron, angles 69 to 111°]", "V1 and V3": "4 O at 1.63 to 1.79 Å [VO₄ tetrahedron, angles 105 to 117°]", "V2": "5 O at 1.62 to 1.99 Å", "O1, O4 and O7": "1 V at 1.62 to 1.64 Å and 1 Mg at 1.93 to 2.06 Å", "O2, O3, O5 and O6": "1 V at 1.73 to 1.79 Å, 1 Fe at 1.97 to 2.07 Å and 1 Mg at 2.04 to 2.17 Å", "O8": "2 V at 1.84 and 1.99 Å and 1 Fe at 1.99 Å", "O9 and O10": "1 V at 1.70 to 1.73 Å and 2 Mg at 2.01 to 2.17 Å", "O11": "2 V at 1.77 and 1.93 Å (131° apart) and 1 Fe at 2.17 Å"}, "shortest_distances_of_other_pairs_Å": {"V–V": 3.04, "Mg–Mg": 3.05, "Mg–Fe": 3.16, "Mg–V": 3.19, "Fe–V": 3.28}, "lowest_mixture_of_other_formulas": [{"formula": "Mg2V2O7", "space_group": "P2_1/c", "share_of_atoms": 0.647, "formation_energy_eV_per_atom": -2.691, "structure_is_from": "the Materials Project"}, {"formula": "Fe2V4O13", "space_group": "P2_1/c", "share_of_atoms": 0.279, "formation_energy_eV_per_atom": -2.169, "structure_is_from": "the Materials Project"}, {"formula": "Fe2O3", "space_group": "R-3c", "share_of_atoms": 0.073, "formation_energy_eV_per_atom": -1.703, "structure_is_from": "the Materials Project"}], "energy_above_that_mixture_meV_per_atom": 4}, "structure": {"cell": {"a": 6.415, "b": 6.788, "c": 10.089, "alpha": 97.62, "beta": 103.17, "gamma": 101.53}, "sites": [["Mg", "2i", 0.1703, 0.3765, 0.3368], ["Mg", "2i", 0.3054, 0.327, 0.9962], ["Fe", "2i", 0.2438, 0.9961, 0.7279], ["V", "2i", 0.2667, 0.8299, 0.0325], ["V", "2i", 0.3016, 0.9265, 0.3747], ["V", "2i", 0.3324, 0.5091, 0.7039], ["O", "2i", 0.0069, 0.7341, 0.0164], ["O", "2i", 0.0961, 0.0566, 0.3327], ["O", "2i", 0.1657, 0.6901, 0.71], ["O", "2i", 0.1894, 0.6842, 0.3468], ["O", "2i", 0.2604, 0.2918, 0.7734], ["O", "2i", 0.2874, 0.019, 0.9319], ["O", "2i", 0.3054, 0.4263, 0.5392], ["O", "2i", 0.37, 0.9963, 0.5648], ["O", "2i", 0.3687, 0.6282, 0.9827], ["O", "2i", 0.3913, 0.3787, 0.2213], ["O", "2i", 0.3996, 0.9413, 0.2085]], "relaxed_in": "r²SCAN+U (U = 2.5 eV on Fe and 1 eV on V)", "before_relaxation": {"source": "a calculated one from the Open Quantum Materials Database", "space_group": "P-1", "cell": {"a": 6.417, "b": 6.786, "c": 10.067, "alpha": 97.7, "beta": 103.4, "gamma": 101.72}, "sites": [["Mg", "2i", 0.1714, 0.3757, 0.3357], ["Mg", "2i", 0.3058, 0.3266, 0.9966], ["Fe", "2i", 0.241, 0.9948, 0.7265], ["V", "2i", 0.2667, 0.8284, 0.0303], ["V", "2i", 0.3029, 0.9262, 0.373], ["V", "2i", 0.3326, 0.5101, 0.7049], ["O", "2i", 0.0041, 0.7278, 0.0145], ["O", "2i", 0.0949, 0.0578, 0.3314], ["O", "2i", 0.1623, 0.6915, 0.7081], ["O", "2i", 0.1849, 0.6797, 0.3428], ["O", "2i", 0.2596, 0.2885, 0.773], ["O", "2i", 0.2847, 0.0215, 0.9309], ["O", "2i", 0.309, 0.4259, 0.5377], ["O", "2i", 0.3671, 0.9953, 0.5644], ["O", "2i", 0.3679, 0.6243, 0.9772], ["O", "2i", 0.3864, 0.3752, 0.2189], ["O", "2i", 0.4027, 0.9441, 0.2079]]}}, "notes_on_the_results": {"notes": ["Through its 5 O, Mg1 shares an edge with 1 Fe, and corners with 1 Mg (Mg–O–Mg 125°) and 5 V. Through its 6 O, Mg2 shares edges with 1 Mg and 1 Fe, and corners with 1 Mg (Mg–O–Mg 125°) and 6 V. Through its 6 O, Fe shares edges with 2 Mg and 1 V, and corners with 6 V. Through its 4 O, V1 shares corners with 4 Mg, 2 Fe and 1 V (V–O–V 131°). Through its 5 O, V2 shares edges with 1 Fe and 1 V, and corners with 2 Mg, 2 Fe and 1 V (V–O–V 131°). Through its 4 O, V3 shares corners with 5 Mg and 2 Fe.", "Occupations of the d shells' natural orbitals, out of 1 for each spin, with U = 2.5 eV on Fe and 1 eV on V: Fe, majority 0.99 × 4, 0.98 and minority 0.26, 0.21, 0.10, 0.09, 0.08; V1, 0.36, 0.35, 0.33, 0.30, 0.28 in both spins; V2, majority 0.37, 0.36, 0.33, 0.30, 0.25 and minority 0.37, 0.34, 0.32, 0.30, 0.24; V3, 0.36, 0.35, 0.33, 0.30, 0.28 in both spins."]}, "run_times": {"relaxation_and_ground_state": ["The learned potential PET-OMat, first guess at the structure, which DFT may not use (34 atoms): 14 s on 4 vCPUs (AMD EPYC).", "r²SCAN+U single point (34 atoms, 24 k-points, spin-polarised): 17 s on 16 vCPUs (AMD EPYC).", "r²SCAN+U relaxation (34 atoms, 24 k-points, spin-polarised, 7 steps): 31 s on 16 vCPUs (AMD EPYC).", "r²SCAN+U single point, 25 runs: from 8 s (34 atoms, 24 k-points, light settings) to 1.9 min (68 atoms, 60 k-points, spin-polarised) on 16 vCPUs (AMD EPYC), summing to 12 min.", "r²SCAN+U single point with band energies, 2 runs (68 atoms, 60 k-points, spin-polarised): 2.5 min (bands at 83 k-points) and 2.7 min (bands at 81 k-points) on 16 vCPUs (AMD EPYC).", "Together these used 4.7 vCPU-hours."]}}